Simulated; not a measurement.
{"formula": "VSnSb", "space_group": "Fmmm", "property": "Mössbauer parameters", "of": {"nucleus": "121Sb"}, "method": {"name": "r²SCAN", "program": "dft", "known_error": "In our tests its isomer shifts missed 16 measured ones by 0.5 mm/s on average, and its quadrupole couplings missed 83 measured ones of various elements, three of them Sb's, by 10% in the median."}, "notes": ["The parameters are for atoms at rest. Velocities are for the γ ray of 37.13 keV. The coupling is eQVzz, for the ground level's tabulated quadrupole moment Q of −543 mb (Stone, IAEA, INDC(NDS)-0833, 2021).", "The hyperfine field rests on the calculated magnetic order, leaves out its orbital and dipolar parts, and isn't given as a value. At Sb in Pd₂MnSb it was 15% too large (Phys. Rev. C 13, OSTI 7362589).", "The isomer shift is against InSb, from the density at the nucleus by a straight line that is fitted to the measured shifts of 16 sites. In our tests that line put InSb itself at +0.47 mm/s, and not at zero. How well it ranks similar crystals hasn't been tested.", "Spin–orbit coupling is left out, which can move the gradients at and beside Sn and Sb. In our tests it moved some heavy elements' by next to nothing, and Bi's in Bi₂Se₃ by over half.", "The gradients are those of the magnetic state, whose order, uneven filling of the orbitals or slight distortion can give a site a gradient or an asymmetry that the structure's symmetry forbids.", "Where the asymmetry is near 1, the signs and Vzz's axis say little.", "The remaining notes are on the crystal's structure and ground state.", "r²SCAN puts grey tin, the reference for Sn, about 0.1 eV per atom too far below white tin, the metal (against the real difference in Mehl et al., arXiv:2010.07168). So a metal's formation energy can be about 0.1 eV too high for each Sn atom, as our fit to measured intermetallics also finds, with a wide scatter. That changes its energy above the hull only where elemental Sn is a competing phase.", "r²SCAN can give a metal moments that are too large, or that the real one lacks, and can choose the wrong order.", "r²SCAN's large moments on V made several metals' volumes over 5% too large in our tests."], "values": {"sites": {"Sb": {"isomer_shift_mm_per_s": -0.55, "quadrupole_coupling_mm_per_s": -5.91, "Vzz_1e21_V_per_m2": 13.5, "asymmetry": 0.96, "Vzz_axis": "along c (towards a neighbouring Sb)", "contact_hyperfine_field_T": null}}}, "structure": {"cell": {"a": 5.588, "b": 9.225, "c": 9.669}, "sites": [["V", "8f", 0.25, 0.25, 0.25], ["Sn", "8h", 0, 0.1574, 0], ["Sb", "8i", 0, 0, 0.3466]], "relaxed_in": "r²SCAN", "starting_structure": "a calculated one, made by putting other elements into a structure from the Materials Project or the Crystallography Open Database and relaxing it with the learned potential PET-OMat"}, "ground_state": {"method": "r²SCAN", "program": "dft", "energy_above_hull_meV_per_atom": 68, "magnetic_order": "antiferromagnetic"}, "notes_on_the_results": {"notes": ["At Sb the calculation gives a contact hyperfine field of zero.", "By Löwdin's projections, Sb's valence shell holds 1.69 s and 3.38 p electrons, of which the p orbital along the axis of Vzz holds 1.02 electrons, and the two across it 1.18 each on average. These counts move charge from anions to cations, so they compare only between sites with like neighbours, and to about 0.03 electron. In our tests an imbalance of under 0.2 electron followed the gradient poorly. In a few test crystals an s electron was worth about −19 mm/s of shift, and a p electron +1."]}, "run_times": {"this_property": ["r²SCAN single point with electric field gradients, 2 runs (12 atoms, spin-polarised): 34 s (360 k-points) and 74 s (800 k-points) on 16 vCPUs (AMD EPYC).", "r²SCAN single point (12 atoms, 360 k-points, spin-polarised): 48 s on 16 vCPUs (AMD EPYC).", "Together these used 42 vCPU-minutes."]}}